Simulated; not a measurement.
{"material": "amorphous La₂O₃", "defect": "Cd in place of La", "method": "These results are calculated by density functional theory, in the hybrid HSE06 unless a key names another functional. The film is modelled by 6 periodic cells, with no surface, which were chosen from 9 for a low energy and a wide gap. First the learned potential PET-MAD-S 1.6 quenched them from the melt at about 400 K/ps, with springs to keep hot anions from pairing. r²SCAN then aged each by keeping whichever of over 100 local disturbances lowered it, and r²SCAN+rVV10 relaxed it to zero stress. Plain r²SCAN then relaxed its atoms once more. Each site is a random La atom of a cell. The film only relaxes about the defect, and isn't melted or annealed with it, so an impurity that was there during growth may be bonded otherwise. Our plane-wave PAW DFT code relaxed each charge at fixed volume and spin, first in r²SCAN (500 eV) from distorted starts and from the neighbouring charges' structures, and then in HSE06 (450 eV) from the best of those, at Γ. Spin–orbit coupling and zero-point motion are left out. Charged cells have Kumagai and Oba's correction, and vertical levels that of Gake et al., both in our own code, with the film's dielectric constants from perturbation theory in r²SCAN, at Γ in one to three of its cells.", "known_error": "In our tests, mostly on vacancies, H and main-group guests in oxides and nitrides, a site's thermodynamic level in HSE06 moved by 0.05 eV in VASP at the same structures (root mean square), by 0.2 in a cell four times as large, and by 0.2 with 60% more starts, which moved a mean of six sites by 0.1. Most hardly moved, and a few by 1 eV or more. Those starts moved HSE06's vertical levels by 0.4 eV, and formation energies in both HSE06 and r²SCAN by 0.2, apart from two sites in Si₃N₄. Where we compared them, HSE06's gaps of such cells lay from about 1.5 eV under measured ones (SiO₂ and AlN) to about 1 over (Nb₂O₅), so whether a level near an edge is in a real film's gap isn't settled.", "check_against_measurements": "In HSE06, eleven vertical levels in amorphous oxides were 0.9 eV from measured absorption, photoemission and detrapping energies (root mean square), which misses our bar of 0.6, though an absorption also has the attraction that these leave out. The error in a change was 1.2 eV, against 2.1 for predicting none. HSE06's thermodynamic levels in two silicate glasses failed against redox potentials in melts: under 80% of pairs were in order, and changes were worse than predicting none. A melt compensates each charge and these cells don't, and the errors follow the defect's charge, by about 1 eV for each unit.", "definitions": "A level is the Fermi level at which two relaxed charges are equal in energy, whatever barrier lies between them. A vertical level keeps the atoms of its first charge, and has no attraction between electron and hole. Each method's edges are its own highest filled and lowest empty levels of the same cell with nothing added. They can be tail states, and they and the film's own traps can lie on the miscoordinated atoms that a fast quench leaves. U is the level at which a charge gains an electron less that at which it loses one. It is given only at sites where every carrier is on or beside the defect, and the spin on the Cd changes in both steps with no bond between anions made or broken, so its mean needn't be the difference of the mean levels. A carrier counts as spread if under about half of it lies in a sphere of 15 atoms' volume. So small a cell can't hold a shallow, hydrogen-like state. A state with no unpaired electron is spin-restricted. Each method has its own state of each charge, which is the lowest that it found, except that one with a spread carrier has to be 0.7 eV lower to count, and one with a carrier trapped elsewhere 0.5 eV. Charges that weren't tried can be lower, as the film itself can trap further carriers. A bond is any contact within 0.45 Å of the covalent radii's sum that no third atom bridges at over 80°. Formation energies have the Fermi level at the method's own valence edge, and exchange atoms with hcp Cd and double hcp La. They leave out what the glass itself gained, where undoing the defect shows a gain. If the Cd held all the change, its formal valence would be the charge plus 3. An atom's spin or share is that in its Voronoi cell.", "charges_tried": ["0", "−1"], "site": "5 of 6", "place_angstrom": [10.95, 7.91, 4.19], "bonds_of_the_La_that_was_there_in_r2scan": "O at 2.33, O at 2.36, O at 2.37, O at 2.41, O at 2.51, O at 2.69 Å", "the_host_cells_atoms_by_number_of_bonds_in_r2scan": {"La": {"5": 8, "6": 17, "7": 15, "8": 2}, "O": {"3": 3, "4": 47, "5": 12, "6": 1}}, "structure_before_relaxing_made_from_the_r2scan_host": {"lattice_angstrom": [[12.421, 0.421, 0.186], [0.425, 12.312, 0.241], [0.185, 0.238, 12.143]], "positions_angstrom": {"La1": [4.16, 7.69, 5.84], "La2": [9.65, 11.9, 9.86], "La3": [7.41, 8.99, 4.88], "La4": [1.46, 9.87, 4.12], "La5": [0.98, 8.54, 7.6], "La6": [1.62, 6.64, 2.17], "La7": [3.49, 9.17, 10.96], "La8": [10.35, 8.55, 9.67], "La9": [2.48, 11.75, 0.96], "La10": [3.89, 10.97, 7.68], "La11": [0.43, 1.17, 6.45], "La12": [2.88, 1.97, 9.9], "La13": [11.09, 0.85, 3.43], "La14": [5.96, 11.67, 10.76], "La15": [8.38, 11.49, 2.75], "La16": [4.83, 6.02, 12.04], "La17": [8.47, 5.75, 6.68], "La18": [6.52, 2.39, 9.13], "La19": [6.88, 8.6, 8.55], "La20": [10.77, 6.17, 0.32], "La21": [4.8, 8.68, 2.32], "La22": [4.47, 5.54, 8.35], "La23": [11.04, 4.44, 4.1], "La24": [4.81, 12.5, 3.65], "La25": [1.34, 4.95, 6.2], "La26": [11.62, 10.38, 1.04], "La27": [1.58, 5.58, 10.2], "La28": [1.01, 11.6, 9.94], "La29": [7.2, 2.44, 3.92], "La30": [7.65, 8.65, 12.23], "La31": [7.83, 6.08, 2.73], "La32": [10.48, 10.85, 6.29], "La33": [9.29, 2.31, 6.63], "La34": [1.57, 3.12, 1.08], "La35": [8.09, 5.39, 10.48], "La36": [11.13, 4.41, 8.86], "La37": [4.08, 2.4, 6.28], "La38": [5.24, 2.47, 0.69], "La39": [7.07, 12.0, 6.69], "La40": [11.02, 2.14, 12.18], "La41": [4.62, 4.96, 3.65], "O42": [3.0, 7.71, 3.79], "O43": [6.21, 4.19, 10.94], "O44": [0.93, 1.55, 11.61], "O45": [8.65, 6.51, 12.48], "O46": [6.22, 6.57, 7.38], "O47": [10.91, 5.13, 6.61], "O48": [0.17, 11.58, 5.33], "O49": [8.94, 6.93, 8.77], "O50": [10.26, 6.12, 2.58], "O51": [5.58, 9.43, 6.55], "O52": [8.47, 3.92, 8.38], "O53": [4.4, 3.28, 8.46], "O54": [2.92, 3.92, 11.28], "O55": [3.86, 4.99, 5.91], "O56": [12.84, 6.0, 4.26], "O57": [6.54, 7.21, 10.6], "O58": [2.16, 9.82, 9.03], "O59": [6.74, 2.1, 6.32], "O60": [6.37, 0.97, 2.03], "O61": [1.81, 2.81, 5.64], "O62": [5.86, 7.16, 4.21], "O63": [1.36, 10.24, 11.85], "O64": [5.23, 9.75, 0.22], "O65": [5.13, 9.86, 9.39], "O66": [8.86, 0.67, 4.42], "O67": [4.46, 12.48, 5.9], "O68": [12.52, 8.84, 2.68], "O69": [11.47, 10.37, 8.65], "O70": [3.43, 11.86, 10.85], "O71": [0.65, 5.27, 0.39], "O72": [5.96, 6.87, 1.39], "O73": [3.56, 6.82, 10.21], "O74": [2.58, 9.47, 6.21], "O75": [9.76, 10.01, 4.17], "O76": [1.96, 0.55, 8.1], "O77": [4.83, 2.62, 4.08], "O78": [1.05, 4.01, 8.54], "O79": [11.15, 2.11, 8.19], "O80": [6.52, 4.14, 2.39], "O81": [6.75, 11.35, 4.43], "O82": [8.04, 13.15, 10.68], "O83": [10.39, 4.28, 11.19], "O84": [0.61, 11.32, 2.32], "O85": [4.95, 1.61, 10.93], "O86": [12.11, 9.07, 5.85], "O87": [11.63, 2.87, 2.13], "O88": [8.2, 9.97, 10.22], "O89": [8.64, 4.17, 4.69], "O90": [7.45, 9.22, 2.36], "O91": [10.29, 12.47, 1.75], "O92": [10.29, 8.6, -0.15], "O93": [3.28, 4.7, 1.86], "O94": [2.38, 6.64, 7.57], "O95": [11.16, 2.42, 5.19], "O96": [3.21, 1.4, 1.52], "O97": [11.44, 12.35, 11.29], "O98": [5.79, 12.6, 8.54], "O99": [9.22, 12.53, 7.67], "O100": [3.27, 7.61, 0.82], "O101": [3.46, 10.71, 2.91], "O102": [8.82, 7.14, 4.86], "O103": [11.84, 6.82, 9.96], "O104": [8.43, 9.8, 6.94], "Cd105": [10.95, 7.91, 4.19]}}, "gap_in_hse06_ev": 4.7, "gap_in_r2scan_ev": 3.69, "levels": [{"charges": "0/−1", "above_valence_edge_in_hse06_ev": 0.67, "below_conduction_edge_in_hse06_ev": 4.03, "above_valence_edge_in_r2scan_ev": 0.11, "notes_on_hse06": ["Here the spin changes on the atoms beside the Cd, and hardly on the Cd itself."]}], "vertical_levels": [{"from_charge": "0", "to_charge": "−1", "above_valence_edge_in_hse06_ev": 2.49, "below_conduction_edge_in_hse06_ev": 2.2}], "states_in_hse06": [{"charge": "0", "unpaired_electrons": 1, "carriers": "on or beside the defect", "lowest_of_the_charges_tried_at_fermi_levels": "below 0.67 eV", "formation_energy_in_r2scan_ev": 7.39, "bonds_of_the_added_Cd": "O at 2.17, O at 2.19, O at 2.27, O at 2.41 Å", "atoms_with_most_spin": [{"atom": "O75", "spin": 0.61, "from_the_added_atom_angstrom": 3.1, "bonds": "La at 2.43, La at 2.44, La at 2.75, La at 3.08 Å"}, {"atom": "O66", "spin": 0.38, "from_the_added_atom_angstrom": 5.4, "bonds": "La at 2.44, La at 2.45, La at 2.55, La at 3.03, La at 3.04 Å"}], "other_minima": [{"uncorrected_energy_over_this_in_hse06_ev": 0.11, "unpaired_electrons": 1}], "unpaired_electrons_tried_in_either_method": [1], "starts": {"HSE06": 3, "r²SCAN": 10}, "largest_force_ev_per_angstrom": 0.03, "relaxed_positions_of_atoms_that_moved_over_0.15_angstrom": {"La13": [10.96, 0.74, 3.45], "La15": [8.2, 11.65, 2.53], "La17": [8.62, 5.88, 6.67], "La32": [10.55, 10.73, 6.42], "La38": [5.04, 2.55, 0.68], "O56": [13.19, 5.55, 4.1], "O60": [6.23, 1.1, 2.03], "O61": [1.84, 2.72, 5.81], "O66": [8.65, 0.67, 4.28], "O75": [9.87, 10.8, 4.09], "O80": [6.54, 4.32, 2.56], "O90": [7.64, 9.29, 2.34], "O93": [3.43, 4.6, 1.74], "O102": [8.97, 7.35, 4.85]}}, {"charge": "−1", "unpaired_electrons": 0, "lowest_of_the_charges_tried_at_fermi_levels": "above 0.67 eV", "formation_energy_in_r2scan_ev": 7.5, "correction_included_in_hse06_ev": 0.12, "bonds_of_the_added_Cd": "O at 2.25, O at 2.26, O at 2.28, O at 2.36, O at 2.43 Å", "unpaired_electrons_tried_in_either_method": [0], "starts": {"HSE06": 2, "r²SCAN": 7}, "largest_force_ev_per_angstrom": 0.009, "relaxed_positions_of_atoms_that_moved_over_0.15_angstrom": {"O47": [11.08, 5.17, 6.62], "O56": [13.29, 5.46, 4.06], "O61": [1.88, 2.71, 5.87], "O66": [8.83, 0.85, 4.26], "O75": [9.69, 10.17, 4.11], "O80": [6.53, 4.27, 2.55], "O89": [8.67, 4.21, 4.84], "O93": [3.48, 4.54, 1.71], "Cd105": [10.76, 8.16, 4.01]}}]}